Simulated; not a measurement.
{"formula": "Ag3SeO3F3", "space_group": "R3", "property": "lattice thermal conductivity", "of": {"temperature_K": 600}, "method": {"name": "the phonons' Boltzmann equation with three-phonon, four-phonon and isotope scattering but none by electrons, and wave-like tunnelling between branches, on forces from r²SCAN", "program": "The DFT code, phono3py 4.13 and FourPhonon 1.3, with our own scripts for the force constants", "known_error": "In our tests near 300 K, some in PBEsol, crystals that were too anharmonic for this method or had imaginary modes came out at 0.3 to 4 times the measured value."}, "notes": ["The crystal is taken as perfectly ordered, and any mixing of its elements on one kind of site, as in a solid solution, would usually lower the conductivity, and greatly if their masses differ widely.", "In r²SCAN the crystal has no gap, or one of under 0.1 eV. Heat that electrons carry, which is most of a good metal's, is left out, and so is their scattering of phonons. In our test, InAs, InSb and black phosphorus, whose calculated gaps are under 0.1 eV, came within 13% of their measured conductivities. Cu, TiC and θ-TaN came within 15% of the lattice's part in published calculations that have that scattering, but W was 4 times as high. Al was about 2 to 3.5 times as high as published even without it. TiN, HfN, TaC and NbC, which were checked for their high values, were 4 to 9 times as high as published lattice parts.", "An element's sites are numbered in the order in which the structure lists them.", "The supercells' electrons are smeared by 0.2 eV, which weakens any anomaly that comes from the Fermi surface.", "Wavevectors q are in the reciprocal axes of the conventional cell.", "The remaining notes are on the crystal's structure and ground state.", "r²SCAN puts Cu's and Ag's filled d levels too high, so such a compound's gap is typically 0.8 to 1.5 eV too narrow, and can close."], "caution": "Some of these results are doubtful; see the notes after them.", "structure": {"cell": {"a": 5.77, "c": 13.779}, "sites": [["Ag", "3a", 0, 0, 0], ["Ag", "3a", 0, 0, 0.2228], ["Ag", "3a", 0, 0, 0.4752], ["Se", "3a", 0, 0, 0.746], ["O", "9b", 0.0413, 0.2844, 0.7965], ["F", "9b", 0.1019, 0.7067, 0.3092]], "relaxed_in": "r²SCAN", "starting_structure": "a calculated one from the Open Quantum Materials Database"}, "values": {"conductivity_W_per_m_K": null}, "ground_state": {"method": "r²SCAN", "program": "dft", "energy_above_hull_meV_per_atom": 86, "magnetic_order": "none"}, "notes_on_the_results": {"notes": ["The conductivity isn't settled, since in displacements as large as thermal motion's at 600 K the cubic forces are 31.1% of the harmonic ones, and we trust force constants of the lattice at rest only up to 30%. The fitted force constants give no imaginary phonon.", "Its phonons' widths are on average 69.9% of their frequencies, counting none as over 100%, where we trust this perturbation theory only up to 8%. Without four-phonon scattering, whose calculated rates are unsure once they are so high, the mean width would be 44.5%. The solution itself came to 0.82 W/(m K), as a mean over directions. That and the figures below may be far off, and count as no values. In our tests, crystals that were too anharmonic mostly came out at 0.4 to 0.9 times their measured conductivities, but CuI at 4 times. The force constants were fitted to the forces in 142 randomly displaced supercells, without the long-range forces of Born charges, which need a gap.", "By direction, the solution came to 0.90 W/(m K) in the plane of a and b, and 0.67 along c.", "The heat capacity is 3.00 MJ/(m³ K). In displacements as large as classical thermal motion's, the cubic forces are 31% of the harmonic ones. The strongest bonds set that figure, which says little of a loosely held atom. Over all the modes, most of which carry little heat, the phonons' widths are on average 69.9% of their frequencies, and would be 44.5% without four-phonon scattering. Four-phonon collisions make 49% of the scattering of those that carry the heat.", "Half of the heat is carried by phonons below 64 cm⁻¹, and nine tenths below 235, in a spectrum that reaches 712 and whose widest gap runs from 418 to 697. Half is carried by free paths of over 0.06 nm, in modes that hold 5.0% of the heat capacity. Half is carried by phonons that are faster than 1.1 km/s, and half by those that live longer than 0.07 ps. These medians follow whichever modes still carry the heat, so more scattering can raise them.", "By frequency, in steps of 50 cm⁻¹ from zero, the shares of the heat are 45, 24, 9, 8, 6 and 4%, with 5% above 300. By branch, counted from the lowest at each wavevector, the first 6 carry 18, 16, 8, 2, 4 and 3%, and the other 24 together 49%.", "These are the 8 modes with the largest shares of the heat on this mesh of 1,215 wavevectors, each with its number of equivalent wavevectors, its frequency, speed and lifetime, and their joint share: branch 1 at q = (1/9, 0, 0), ×6, 9 cm⁻¹, 1.4 km/s, 2.3 ps, 5.7%; branch 2 at q = (1/9, 0, 0), ×6, 12 cm⁻¹, 1.6 km/s, 0.96 ps, 3.1%; branch 3 at q = (1/9, 0, 0), ×6, 31 cm⁻¹, 3.8 km/s, 0.15 ps, 2.9%; branch 2 at q = (0, 1/9, 1/5), ×6, 13 cm⁻¹, 1.6 km/s, 1.1 ps, 2.8%; branch 1 at q = (0, 0, 1/5), ×2, 4 cm⁻¹, 1.6 km/s, 4.0 ps, 2.7%; branch 2 at q = (0, 0, 1/5), ×2, 8 cm⁻¹, 1.4 km/s, 4.0 ps, 2.1%; branch 1 at q = (1/9, 0, 1/5), ×6, 11 cm⁻¹, 1.5 km/s, 0.83 ps, 2.0%; branch 3 at q = (1/9, 0, 1/5), ×6, 34 cm⁻¹, 3.5 km/s, 0.11 ps, 1.4%. The modes nearest Γ also stand for the longer waves that the mesh misses, so their shares, and those of the lowest frequencies, depend on the mesh. The four-phonon rates are sampled at random, so the lifetime and share of a mode that is scattered mostly that way can be far off.", "It would be 5% higher without four-phonon scattering, the same with one isotope of each element, and the same by relaxation times, which treat every collision as resisting the flow. Tunnelling between modes gives 97% of it, or 0.80 W/(m K), which is left out of the shares of the heat above. In grains of 100 nm, whose walls scatter every phonon, it is 0.82 W/(m K), or 100% as much. That includes 0.80 W/(m K) of tunnelling, which was calculated again with the walls' scattering added to the modes' widths. Of the heat in those grains, tunnelling aside, half is carried below 66 cm⁻¹ and nine tenths below 235, and the lowest three branches carry 42%. With tunnelling, the conductivity within such a grain is 0.90 W/(m K) along a, 0.90 along b and 0.67 along c. Tunnelling isn't calculated again for the mean values without four-phonon scattering and with one isotope of each element, but is held at 0.80 W/(m K).", "By the fitted force constants, the lowest optical mode at Γ is 49 cm⁻¹, moving the atoms mostly along c, with 99% of its kinetic energy on Ag (55% on Ag3 and 38% on Ag1); and the lowest mode of the waves that double the cell, at q = (0, 0, 3/2), is 23 cm⁻¹, moving the atoms mostly perpendicular to c, with 48% of its kinetic energy on Ag (37% on Ag3), 31% on O and 12% on F. Under 40 cm⁻¹ the fit can be off by tens of cm⁻¹, and can hide a weak instability. A mode can be low because its atoms are heavy, so these shares needn't show which atom is held most loosely.", "At 600 K its phonons are strongly damped. Heat then also shifts their frequencies, which is left out, and can change the value by a third or more.", "In its harmonic spectrum, by frozen waves, a mode at Γ or on the zone's boundary is too soft, beside the calculation's noise, to be sure of its frequency or that it's real."]}, "run_times": {"this_property": ["Drawing of randomly displaced supercells: 2 s on 4 vCPUs (AMD EPYC).", "r²SCAN single point, 146 runs: from 8 s (30 atoms, 50 k-points) to 1.9 min (40 atoms, 50 k-points) on 16 vCPUs, summing to 77 min.", "phono3py and FourPhonon, phonon Boltzmann transport with three-phonon scattering and randomly sampled four-phonon processes, after a fit of force constants to given forces (10 atoms, 1,215 three-phonon q-points): 4.7 min on 16 vCPUs (AMD EPYC).", "Together these used 22 vCPU-hours."]}}